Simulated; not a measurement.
{"material": "Ni₂In₃ on CdS(0001)", "family": "metallic compounds on III–V and II–VI semiconductors", "design": {"semiconductor": "CdS", "face": "(0001)", "contact": "Ni2In3"}, "name": "Ni₂In₃ on CdS(0001)", "semiconductor": "CdS", "semiconductor_face": "(0001)", "contact": "Ni2In3", "contact_structure": "relaxed from COD 1538148", "contact_space_group": "P-3m1", "spin": "none, so any magnetic order is left out", "terminating_element": null, "segregated_element": null, "method": "Periodic cells of alternating semiconductor and contact, each with two interfaces and its own orientation of the contact, which takes the strain. The learned potential PET-MAD chose each cell's endings and arrangement. Our DFT code then relaxed all but the semiconductor's middle in r²SCAN (PAW, 480 eV). A barrier joins r²SCAN's Fermi level to the bulk's HSE06 band edges through the electrostatic potential in that middle, with spin–orbit coupling in the valence edge. It is the named face's, and the interface energy is the mean of that face's and the opposite one's. The interface energy is against the bulk semiconductor and the strained contact, whose strain energy is the learned potential's, at the chemical potentials given, which are in the middle of any range that is left free, and against the pure element for any added atoms. That with no reservoir has each cell at the potentials that favour it least, of those that the two crystals allow. A relaxation has settled once its forces are under 0.12 eV/Å and the next step promises under 0.03 eV, or once they are under 0.35 eV/Å and two steps have gained under 0.03 eV.", "check_against_measurements": {"summary": "This method failed its comparison with measurements on such contacts. Against 47 published barriers of cleanly laid contacts on III–V crystals, nearly all pure metals and two on an antimony-covered face, it was 0.30 eV off (root mean square), and 0.19 eV too low on average. The difference between two contacts on one crystal was 0.22 eV off, which is worse than the 0.17 eV of predicting none, though the difference between two semiconductors under one metal did beat that. These compounds, the ordered alloys and interface energies are unchecked. So these values are this method's, and aren't known to be a real contact's.", "properties": {}}, "notes": ["with one cell, the barrier is that of the arrangement found, and another search could give a different one", "on this polar face the barrier is rough, as the potential's slope in the semiconductor's middle is followed in a straight line to the face", "every interface is clean and at 0 K; the search lets the outer 3 to 4 Å of each crystal mix, which for a reactive metal can take up most or all of the contact, as that may be only 11 Å thick", "the search is short and can miss the lowest arrangement, and the barriers have no image lowering or band bending", "the k-mesh is shifted to leave out the zone's centre, so states at a band's very edge aren't sampled; a negative barrier means that the Fermi level lies in the band, and its size is rough", "VASP supplied the band edges' small steps from the k-mesh to the true extrema, and the spin–orbit shift", "the search could add or remove outer atoms, so the element that meets the contact needn't be the one that usually ends this face", "the comparison with measurements above has no II–VI crystal; in a separate one, electron barriers on ZnS, ZnTe and CdTe were nearly 0.4 eV too low"], "caution": "Some of these results are doubtful; see the notes after them.", "electron_barrier_eV": -0.08, "hole_barrier_eV": 2.24, "hse06_band_gap_eV": 2.16, "interface_energy_J_per_m2": 0.41, "interface_energy_with_no_reservoir_J_per_m2": 0.99, "values_are": "means over the cells", "cells_without_a_result": 0, "barrier_standard_error_eV": 0.14, "barrier_standard_error_is": "from the 0.14 eV by which such a contact's cells usually scatter", "chemical_potentials_against_the_elements_eV": {"Cd": -0.81, "S": -0.81, "Ni": -0.28, "In": -0.19}, "cells": [{"contact_face": "(0001)", "contact_strains_percent": [-4.9, -4.9], "area_angstrom2": 45.2, "formula": "Cd21In30Ni17S24", "electron_barrier_eV": -0.08, "hole_barrier_eV": 2.24, "interface_energy_J_per_m2": 0.41, "rough_electron_barrier_at_the_opposite_face_eV": 0.38, "k_mesh": [4, 4, 1], "largest_force_eV_per_angstrom": 0.075, "relaxation_settled": true, "thickest_mixed_layer_angstrom": 0.0, "contact_atoms": 47, "contact_atoms_over_3.6_angstrom_from_the_semiconductors": 39, "structure_from_the_learned_potential": {"lattice_angstrom": [[0.0, 7.223, 0.0], [-6.256, -3.612, 0.0], [2.125, -1.236, 44.345]], "species": ["In", "In", "In", "Ni", "Ni", "Ni", "In", "In", "In", "S", "S", "S", "Cd", "Cd", "Cd", "S", "S", "S", "Cd", "Cd", "Cd", "S", "S", "S", "Cd", "Cd", "Cd", "S", "S", "S", "Cd", "Cd", "Cd", "S", "S", "S", "Cd", "Cd", "Cd", "S", "S", "S", "Cd", "Cd", "Cd", "S", "S", "S", "Cd", "Cd", "Cd", "S", "S", "S", "In", "In", "In", "Ni", "Ni", "In", "In", "In", "In", "In", "In", "Ni", "Ni", "Ni", "In", "In", "In", "Ni", "Ni", "Ni", "In", "In", "In", "In", "In", "In", "Ni", "Ni", "Ni", "In", "In", "In", "Ni", "Ni", "Ni", "In", "In", "In"], "cartesian_positions_angstrom": [[-0.022, 4.834, -16.856], [-2.107, 1.222, -16.857], [-4.192, -2.39, -16.856], [-4.191, 0.018, -15.956], [-2.106, 3.629, -15.955], [-0.021, 0.018, -15.956], [-2.107, -1.186, -14.84], [-0.022, 2.425, -14.84], [-4.192, 2.425, -14.84], [-2.095, -1.196, -12.248], [-4.18, 2.415, -12.248], [-0.01, 2.415, -12.248], [-2.096, 3.618, -11.405], [-4.181, 0.006, -11.405], [-0.01, 0.006, -11.405], [-2.093, 3.616, -8.876], [-4.178, 0.004, -8.876], [-0.007, 7.228, -8.876], [-0.008, 2.413, -8.032], [-4.178, 2.412, -8.032], [-2.093, 6.024, -8.032], [-6.256, -1.204, -5.5], [-2.085, 6.019, -5.5], [-4.17, 2.408, -5.5], [-4.17, 0.0, -4.666], [0.0, 0.0, -4.666], [-2.085, 3.612, -4.666], [-4.17, 0.0, -2.112], [0.0, 0.0, -2.112], [-2.085, 3.612, -2.112], [-6.256, -1.204, -1.277], [-2.085, 6.019, -1.277], [-4.17, 2.408, -1.277], [-6.256, -1.204, 1.277], [-2.085, 6.019, 1.277], [-4.17, 2.408, 1.277], [-4.17, 0.0, 2.112], [0.0, 0.0, 2.112], [-2.085, 3.612, 2.112], [-4.17, 0.0, 4.666], [0.0, 0.0, 4.666], [-2.085, 3.612, 4.666], [-6.256, -1.204, 5.5], [-2.085, 6.019, 5.5], [-4.17, 2.408, 5.5], [-4.174, 2.404, 8.07], [-6.252, -1.219, 8.07], [-2.072, 6.016, 8.07], [-4.167, -0.009, 8.811], [-2.083, 3.604, 8.811], [-6.251, 3.605, 8.877], [-4.163, -0.008, 11.419], [-2.082, 3.604, 11.418], [-6.246, 3.604, 11.447], [-4.244, 4.754, 12.722], [-6.246, 1.295, 12.723], [-1.992, 1.143, 12.723], [-4.158, -0.013, 13.711], [-2.07, 3.597, 13.71], [-4.194, 2.415, 14.758], [-6.242, -1.254, 14.762], [-2.044, 6.023, 14.763], [-2.073, 3.596, 16.423], [-4.158, -0.012, 16.424], [-6.243, 3.598, 16.466], [-4.152, 2.392, 17.53], [-6.242, -1.211, 17.529], [-2.077, 6.003, 17.528], [-4.159, 4.801, 18.349], [-6.242, 1.193, 18.35], [-2.07, 1.189, 18.35], [-2.071, 3.598, 19.166], [-4.156, -0.014, 19.167], [-6.241, 3.598, 19.192], [-4.154, 2.391, 20.276], [-6.242, -1.214, 20.276], [-2.076, 6.003, 20.276], [-2.071, 3.598, 21.896], [-4.156, -0.014, 21.896], [-6.241, 3.598, 21.896], [-4.155, 2.394, 23.009], [-6.241, -1.216, 23.009], [-2.071, 6.005, 23.009], [-4.156, 4.802, 23.826], [-6.241, 1.191, 23.826], [-2.07, 1.19, 23.826], [-2.069, 3.598, 24.621], [-4.154, -0.014, 24.621], [-6.24, 3.598, 24.62], [-4.156, 2.393, 25.749], [-6.241, -1.218, 25.749], [-2.071, 6.005, 25.749]]}, "structure_relaxed_in_r2scan": {"lattice_angstrom": [[0.0, 7.223, 0.0], [-6.256, -3.612, 0.0], [2.091, -1.218, 44.539]], "species": ["In", "In", "In", "Ni", "Ni", "Ni", "In", "In", "In", "S", "S", "S", "Cd", "Cd", "Cd", "S", "S", "S", "Cd", "Cd", "Cd", "S", "S", "S", "Cd", "Cd", "Cd", "S", "S", "S", "Cd", "Cd", "Cd", "S", "S", "S", "Cd", "Cd", "Cd", "S", "S", "S", "Cd", "Cd", "Cd", "S", "S", "S", "Cd", "Cd", "Cd", "S", "S", "S", "In", "In", "In", "Ni", "Ni", "In", "In", "In", "In", "In", "In", "Ni", "Ni", "Ni", "In", "In", "In", "Ni", "Ni", "Ni", "In", "In", "In", "In", "In", "In", "Ni", "Ni", "Ni", "In", "In", "In", "Ni", "Ni", "Ni", "In", "In", "In"], "cartesian_positions_angstrom": [[-0.019, 4.832, -16.936], [-2.1, 1.219, -16.925], [-4.188, -2.39, -16.936], [-4.204, 0.024, -16.02], [-2.117, 3.638, -16.02], [-0.024, 0.02, -16.023], [-2.122, -1.173, -14.826], [-0.04, 2.433, -14.826], [-4.202, 2.432, -14.822], [-2.08, -1.204, -12.21], [-4.166, 2.407, -12.205], [0.004, 2.407, -12.21], [-2.081, 3.612, -11.412], [-4.167, -0.001, -11.412], [0.004, 0.0, -11.411], [-2.085, 3.613, -8.855], [-4.17, 0.001, -8.855], [0.0, 7.224, -8.854], [-0.001, 2.409, -8.053], [-4.171, 2.409, -8.054], [-2.086, 6.021, -8.053], [-6.256, -1.204, -5.5], [-2.085, 6.019, -5.5], [-4.17, 2.408, -5.5], [-4.17, 0.0, -4.666], [0.0, 0.0, -4.666], [-2.085, 3.612, -4.666], [-4.17, 0.0, -2.112], [0.0, 0.0, -2.112], [-2.085, 3.612, -2.112], [-6.256, -1.204, -1.277], [-2.085, 6.019, -1.277], [-4.17, 2.408, -1.277], [-6.256, -1.204, 1.277], [-2.085, 6.019, 1.277], [-4.17, 2.408, 1.277], [-4.17, 0.0, 2.112], [0.0, 0.0, 2.112], [-2.085, 3.612, 2.112], [-4.17, 0.0, 4.666], [0.0, 0.0, 4.666], [-2.085, 3.612, 4.666], [-6.256, -1.204, 5.5], [-2.085, 6.019, 5.5], [-4.17, 2.408, 5.5], [-4.178, 2.408, 8.044], [-6.256, -1.219, 8.043], [-2.075, 6.022, 8.043], [-4.168, -0.005, 8.821], [-2.083, 3.607, 8.821], [-6.252, 3.607, 8.884], [-4.19, -0.015, 11.369], [-2.086, 3.635, 11.369], [-6.246, 3.603, 11.439], [-4.224, 4.757, 12.732], [-6.235, 1.273, 12.733], [-2.01, 1.156, 12.731], [-4.14, -0.016, 13.677], [-2.06, 3.585, 13.677], [-4.217, 2.43, 14.732], [-6.234, -1.282, 14.738], [-2.012, 6.033, 14.738], [-2.052, 3.591, 16.395], [-4.14, -0.025, 16.395], [-6.231, 3.592, 16.437], [-4.137, 2.384, 17.509], [-6.227, -1.217, 17.538], [-2.064, 5.994, 17.538], [-4.149, 4.792, 18.345], [-6.228, 1.19, 18.345], [-2.062, 1.186, 18.343], [-2.062, 3.593, 19.152], [-4.147, -0.018, 19.152], [-6.237, 3.596, 19.168], [-4.15, 2.391, 20.285], [-6.237, -1.212, 20.287], [-2.073, 6.0, 20.287], [-2.057, 3.588, 21.924], [-4.14, -0.02, 21.924], [-6.226, 3.59, 21.915], [-4.152, 2.393, 23.069], [-6.238, -1.218, 23.068], [-2.068, 6.004, 23.068], [-4.161, 4.806, 23.903], [-6.247, 1.194, 23.903], [-2.079, 1.195, 23.904], [-2.084, 3.608, 24.627], [-4.17, -0.006, 24.628], [-6.257, 3.608, 24.614], [-4.187, 2.413, 25.854], [-6.269, -1.205, 25.856], [-2.095, 6.024, 25.856]]}}], "notes_on_the_results": {"notes": ["in cell 1 the two interfaces together are rich in the semiconductor's anions, as the search could choose among a face's endings and add atoms; a real contact with fewer to draw on could have another barrier", "at electron barriers under 0.18 eV the Fermi level is inside r²SCAN's own conduction band, whose electrons may hold the barrier up", "the search could add or remove atoms at the chemical potentials given, as if from a reservoir, and the interface energy includes what that gained; had the two crystals been their only source, with pure elements left over, the same cells would give 0.99 J/m², or less if those elements reacted in turn", "the calculated gap is 0.2 to 0.4 eV narrower than the measured one"]}, "run_times": ["structure search with the learned potential PET-MAD (92 atoms): 525 s on 16 vCPUs (AMD EPYC).", "r²SCAN relaxation in our DFT code (92 atoms): 96 s on 16 vCPUs (AMD EPYC).", "r²SCAN single point in our DFT code (92 atoms): 393 s on 16 vCPUs (AMD EPYC)."]}